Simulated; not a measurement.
{"formula": "C18H12N2NiO4", "space_group": "C2/m", "property": "magnetic ground state among collinear orders", "method": {"name": "r²SCAN+rVV10", "program": "dft", "known_error": "On insulators without a U in our tests, it told rightly whether a magnet has a net moment or is an antiferromagnet in 124 of 135, missed measured ordered moments by 0.4 μB on average, and gave an order to 9 of 22 that really have none. Its competing phases and elements may have used any of our builds. Put on one zero, their energies agreed within 0.13 meV per atom in nine of ten, but about one magnetic run in fifty ended in another state."}, "notes": ["The moments are spins alone, and a site's is that within a sphere whose radius is about 0.4 of its atom's shortest bond.", "A label such as N1 counts that element's sites, in the structure's order.", "Without a U, the gap in r²SCAN+rVV10 of a compound with moments on an open d shell can be several times too narrow."], "caution": "Some of these results are doubtful; see the notes after them.", "values": {"magnetic_order": "antiferromagnetic", "kind_of_order_is_decided_in_this_method": true, "net_moment_μB_per_formula_unit": 0.0, "site_moments_μB": {"N1": [0.04, -0.04], "N2": [0.04, -0.04], "Ni": [1.62, -1.62], "O1": [0.03, -0.03], "O2": [0.04, -0.04]}, "list_of_orders": [{"order": "the ground state's order (spins opposed in all of the Ni–Ni pairs at 4.11 Å, half at 7.90 Å and half at 8.54 Å)", "energy_meV_per_magnetic_atom": -3.8}, {"order": "spins opposed in all of the Ni–Ni pairs at 4.11 Å, all at 7.90 Å and all at 8.54 Å", "energy_meV_per_magnetic_atom": -3.5}, {"order": "spins opposed in all of the Ni–Ni pairs at 4.11 Å, none at 7.90 Å and none at 8.54 Å", "energy_meV_per_magnetic_atom": -3.4}, {"order": "spins opposed in all of the Ni–Ni pairs at 4.11 Å, all at 7.90 Å and none at 8.54 Å", "energy_meV_per_magnetic_atom": -3.3}, {"order": "parallel spins", "energy_meV_per_magnetic_atom": 0}]}, "structure": {"cell": {"a": 15.401, "b": 10.169, "c": 11.12, "beta": 115.2}, "sites": [["N", "4i", 0.1209, 0, 0.3369], ["N", "4i", 0.1565, 0, 0.9926], ["H", "4i", 0.3649, 0, 0.5652], ["H", "4i", 0.4672, 0, 0.2612], ["H", "8j", 0.1334, 0.3765, 0.1736], ["H", "8j", 0.1213, 0.2018, 0.3454], ["H", "8j", 0.142, 0.2126, 0.5778], ["H", "8j", 0.1617, 0.202, 0.9862], ["H", "8j", 0.1598, 0.2126, 0.7649], ["Ni", "4i", 0.1324, 0, 0.1594], ["C", "4g", 0, 0.2166, 0], ["C", "4g", 0, 0.3634, 0], ["C", "4i", 0.1432, 0, 0.6006], ["C", "4i", 0.153, 0, 0.7386], ["C", "4i", 0.3048, 0, 0.3017], ["C", "4i", 0.4062, 0, 0.4032], ["C", "4i", 0.4244, 0, 0.5373], ["C", "4i", 0.4817, 0, 0.3657], ["C", "8j", 0.0754, 0.4319, 0.0985], ["C", "8j", 0.1261, 0.1129, 0.4016], ["C", "8j", 0.1371, 0.1174, 0.5317], ["C", "8j", 0.1591, 0.1125, 0.9318], ["C", "8j", 0.1573, 0.1173, 0.8067], ["O", "8j", 0.0522, 0.1613, 0.1081], ["O", "8j", 0.2378, 0.3916, 0.7382]], "relaxed_in": "r²SCAN+rVV10", "starting_structure": "a measured one from the Crystallography Open Database"}, "ground_state": {"method": "r²SCAN+rVV10", "program": "dft", "energy_above_hull_meV_per_atom": 198}, "notes_on_the_results": {"notes": ["By their coarse meshes of k-points, the list's energies can be several meV off.", "Its volume ends 5% smaller and its cell's a ends 7% shorter than in the measured structure from which it began.", "Spins are opposed in all of the Ni–Ni pairs at 4.11 Å. The spins form (111) layers 2.4 to 3.3 Å apart, two up and two down.", "This is the lowest state found from 16 collinear starts. The list's distances and energies, per Ni, are from rougher runs with fewer k-points, on the structure relaxed from parallel spins. With the full k-points, and relaxed only where that promised a gain, this state lies 3.7 meV per Ni below parallel spins. Relaxing this order promised next to no gain, so its structure is the one to which the parallel start relaxed. The list leaves out further states, from −3.3 up."]}}